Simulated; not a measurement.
{"formula": "Zr3TaFe4", "space_group": "P4/mmm", "property": "altermagnetism and spin splitting", "method": {"name": "r²SCAN", "program": "dft", "known_error": "Its classing of a given order agreed with a second analysis for all 137 antiferromagnets in our tests, so it is as sure as the calculated order and structure."}, "notes": ["In the calculated order, spins are parallel out to 2.91 Å, and opposed in half of the Fe1–Fe1 pairs at 3.13 Å and in half of the Fe2–Fe2 pairs at 3.13 Å. An element's sites are numbered as they come in the structure. The real crystal's pattern can be another.", "The values leave out spin–orbit coupling.", "The remaining notes are on the crystal's structure and ground state.", "r²SCAN puts the magnetic metals Cr, Fe and Co too low in energy beside many of their compounds, so one that has been made can seem unstable, most of all where that element is among its competing phases.", "r²SCAN can give a metal moments that are too large, or that the real one lacks, and can choose the wrong order."], "caution": "The crystal's structure or ground state is in some doubt; see the notes after the results.", "structure": {"cell": {"a": 3.132, "c": 12.758}, "sites": [["Zr", "1a", 0, 0, 0], ["Zr", "2g", 0, 0, 0.2521], ["Ta", "1b", 0, 0, 0.5], ["Fe", "2h", 0.5, 0.5, 0.1276], ["Fe", "2h", 0.5, 0.5, 0.386]], "relaxed_in": "r²SCAN", "starting_structure": "a calculated one from the Alexandria database"}, "values": {"is_altermagnet": false, "largest_spin_moment_within_a_sphere_μB": 1.49}, "ground_state": {"method": "r²SCAN", "program": "dft", "energy_above_hull_meV_per_atom": 119, "magnetic_order": "antiferromagnetic"}, "notes_on_the_results": {"notes": ["It isn't an altermagnet, since a translation takes one spin's atoms to the other's, which makes the two spins' bands the same at every k-point. None of the orders that were searched is one.", "The remaining notes are on the crystal's structure and ground state.", "In its magnetic order, a distortion strains the crystal by up to 1.0%, which is averaged out in the structure that is given."]}}